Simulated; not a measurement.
{"formula": "KBaPSe4", "space_group": "Pnma", "property": "effective masses", "method": {"name": "r²SCAN+rVV10 without spin–orbit coupling or phonons, as the bare bands' conductivity masses, averaged over each edge's carriers at 300 K", "program": "The DFT code and BoltzTraP2 26.3.1", "known_error": "In our tests against HSE06 with spin–orbit coupling, r²SCAN's mean masses were 8% off for the electrons of 12 semiconductors and 13% off for the holes of nine, which were mostly too light."}, "notes": ["A carrier's mass is the harmonic mean over directions.", "The distance to the next band is the least at one k-point, among the states within 0.1 eV of the edge.", "The remaining notes are on the crystal's structure and ground state.", "The gap in r²SCAN+rVV10 is typically 20 to 30% too narrow, by our tests."], "structure": {"cell": {"a": 12.119, "b": 6.987, "c": 10.219}, "sites": [["K", "4c", 0.1211, 0.25, 0.1683], ["Ba", "4c", 0.1448, 0.25, 0.6156], ["P", "4c", 0.3206, 0.25, 0.897], ["Se", "4c", 0.4202, 0.25, 0.0788], ["Se", "4c", 0.4189, 0.25, 0.7154], ["Se", "8d", 0.2142, 0.5043, 0.893]], "relaxed_in": "r²SCAN+rVV10", "starting_structure": "a measured one from the Crystallography Open Database"}, "values": {"electron_mass_mₑ": 0.67, "electron_masses_by_direction_mₑ": {"along b": 0.44, "along c": 0.73, "along a": 1.2}, "electron_density_of_states_mass_mₑ": 0.71, "effective_density_of_conduction_states_at_300_K_per_cm3": 1.5e+19, "conduction_bottom_at": "Γ", "distance_to_the_next_conduction_band_eV": 0.12, "hole_mass_mₑ": 0.93, "hole_masses_by_direction_mₑ": {"along b": 0.38, "along a": 2.6, "along c": 5.0}, "hole_density_of_states_mass_mₑ": 2.1, "effective_density_of_valence_states_at_300_K_per_cm3": 7.5e+19, "valence_top_at": "Γ", "distance_to_the_next_valence_band_eV": 0.0}, "ground_state": {"method": "r²SCAN+rVV10", "program": "dft", "energy_above_hull_meV_per_atom": 0, "magnetic_order": "none"}, "run_times": {"this_property": ["r²SCAN+rVV10 single point with band energies, 6 runs (28 atoms, 12 k-points): from 17 s (bands at 18 k-points) to 2.3 min (bands at 320 k-points) on 16 vCPUs (AMD EPYC), summing to 9.2 min.", "r²SCAN+rVV10 single point with band energies (28 atoms, 12 k-points, bands at 1 k-point): 25 s on 4 vCPUs (AMD EPYC).", "BoltzTraP2, band interpolation and Boltzmann transport (28 atoms, 6 bands, 489 irreducible k-points): 6 s on 4 vCPUs (Intel Xeon).", "Together these used 2.5 vCPU-hours."]}}